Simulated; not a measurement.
{"formula": "BaPt3GeSb", "space_group": "Cmcm", "property": "Mössbauer parameters", "of": {"nucleus": "121Sb"}, "method": {"name": "r²SCAN", "program": "dft", "known_error": "In our tests its isomer shifts missed 16 measured ones by 0.5 mm/s on average, and its quadrupole couplings missed 83 measured ones of various elements, three of them Sb's, by 10% in the median."}, "notes": ["The parameters are for atoms at rest. Velocities are for the γ ray of 37.13 keV. The coupling is eQVzz, for the ground level's tabulated quadrupole moment Q of −543 mb (Stone, IAEA, INDC(NDS)-0833, 2021).", "The isomer shift is against InSb, from the density at the nucleus by a straight line that is fitted to the measured shifts of 16 sites. In our tests that line put InSb itself at +0.47 mm/s, and not at zero. How well it ranks similar crystals hasn't been tested.", "Spin–orbit coupling is left out, which can move the gradients at and beside Pt and Sb. In our tests it moved some heavy elements' by next to nothing, and Bi's in Bi₂Se₃ by over half."], "structure": {"cell": {"a": 6.879, "b": 13.29, "c": 6.575}, "sites": [["Ba", "4c", 0, 0.2307, 0.25], ["Pt", "4c", 0, 0.7362, 0.25], ["Pt", "8e", 0.2056, 0, 0], ["Ge", "4c", 0, 0.9146, 0.25], ["Sb", "4c", 0, 0.544, 0.25]], "relaxed_in": "r²SCAN", "starting_structure": "a calculated one from the Alexandria database"}, "values": {"sites": {"Sb": {"isomer_shift_mm_per_s": 1.32, "quadrupole_coupling_mm_per_s": -7.88, "Vzz_1e21_V_per_m2": 18.0, "asymmetry": 0.48, "Vzz_axis": "along c"}}}, "ground_state": {"method": "r²SCAN", "program": "dft", "energy_above_hull_meV_per_atom": 91, "magnetic_order": "none"}, "notes_on_the_results": {"notes": ["By Löwdin's projections, Sb's valence shell holds 1.61 s and 3.44 p electrons, of which the p orbital along the axis of Vzz holds 1.04 electrons, and the two across it 1.20 each on average. These counts move charge from anions to cations, so they compare only between sites with like neighbours, and to about 0.03 electron. In our tests an imbalance of under 0.2 electron followed the gradient poorly. In a few test crystals an s electron was worth about −19 mm/s of shift, and a p electron +1."]}, "run_times": {"this_property": ["r²SCAN single point with electric field gradients, 2 runs (12 atoms): 18 s (336 k-points) and 28 s (640 k-points) on 16 vCPUs (Intel Xeon).", "r²SCAN single point (12 atoms, 336 k-points): 19 s on 16 vCPUs (Intel Xeon).", "Together these used 17 vCPU-minutes."]}}